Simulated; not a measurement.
{"formula": "MgIrNbO6", "space_group": "P4_2nm", "property": "effective masses", "method": {"name": "r²SCAN without spin–orbit coupling or phonons, as the bare bands' conductivity masses, averaged over each edge's carriers at 300 K", "program": "The DFT code and BoltzTraP2 26.3.1"}, "notes": ["A carrier's mass is the harmonic mean over directions.", "The distance to the next band is the least at one k-point, among the states within 0.1 eV of the edge.", "Spin–orbit coupling on its heavy atoms can change the masses markedly.", "The moments are held in their order, which a real crystal may have lost at 300 K. Another order, even of nearly the same energy, can halve or double a heavy mass.", "Values are capped at 50 mₑ. A heavier mass is only rough, and the interpolation's noise can make it far too light.", "The remaining notes are on the crystal's structure and ground state.", "The magnetic orders were compared without spin–orbit coupling, which is strong on Ir, and can change which is lowest.", "r²SCAN can choose the wrong magnetic order, or give one to a crystal that really has none."], "caution": "Some of these results are doubtful; see the notes after them.", "values": {"electron_mass_mₑ": 5.7, "electron_masses_by_direction_mₑ": {"in the ab plane": 3.8, "along c": "over 50"}, "electron_density_of_states_mass_mₑ": 10, "effective_density_of_conduction_states_at_300_K_per_cm3": 8.1e+20, "distance_to_the_next_conduction_band_of_its_spin_eV": 0.0, "hole_mass_mₑ": 6.1, "hole_masses_by_direction_mₑ": {"in the ab plane": 4.6, "along c": 17}, "hole_density_of_states_mass_mₑ": 9.9, "effective_density_of_valence_states_at_300_K_per_cm3": 7.9e+20, "distance_to_the_next_valence_band_of_its_spin_eV": 0.0}, "structure": {"cell": {"a": 4.646, "c": 9.26}, "sites": [["Mg", "2a", 0, 0, 0], ["Ir", "2a", 0, 0, 0.3314], ["Nb", "2a", 0, 0, 0.6641], ["O", "4c", 0.1899, 0.1899, 0.4991], ["O", "4c", 0.1993, 0.1993, 0.1736], ["O", "4c", 0.2085, 0.2085, 0.8244]], "relaxed_in": "r²SCAN", "starting_structure": "a calculated one from the Alexandria database"}, "ground_state": {"method": "r²SCAN", "program": "dft", "energy_above_hull_meV_per_atom": 86, "magnetic_order": "antiferromagnetic"}, "notes_on_the_results": {"notes": ["Electrons: 3.84 mₑ in the ab plane and 160 along c, with a harmonic mean of 5.69. Their density-of-states mass, with all bands and valleys, is 10.1 mₑ. At the edge's own wavevector, the next band of its spin lies 0.01 eV higher. Among the states within 0.1 eV of the edge, that vertical distance falls to zero.", "The gap of these bands, 0.37 eV, is well under HSE06's, 1.57, but HSE06 can overstate the gaps of such compounds, so either may be the nearer.", "The real crystal may be a metal, without these band edges.", "The magnetic cell is twice as large as the crystal's primitive cell. That folds the bands, so the next band can be the same one, brought from another wavevector.", "The remaining notes are on the crystal's structure and ground state.", "The ground state's band edges weren't searched for again with spin–orbit coupling, so its gap with that may be too wide.", "Without a U, the gap in r²SCAN of a compound with moments on an open d shell can be several times too narrow.", "By the formula's charges, its Ir has four 5d electrons, and in an octahedron spin–orbit coupling usually leaves such an ion with no moment (J = 0). So the real crystal may well have no moments on Ir, and no order of them. In our tests K₂OsBr₆ and Ba₂YIrO₆ kept their moments even with the coupling, though both are really non-magnetic (Warzanowski et al., doi:10.1103/PhysRevB.108.125120, 2023; and Hammerath et al., arXiv:1707.06027, 2017)."], "on_the_method": {"known_error": "We have no test on magnets or on bands as narrow as its electrons' and holes', whose masses depend strongly on the functional, and whose real carriers often hop as small polarons."}}, "run_times": {"this_property": ["r²SCAN single point with band energies, 6 runs (36 atoms, 100 k-points, spin-polarised): from 17 s (bands at 1 k-point) to 4.5 min (bands at 320 k-points) on 16 vCPUs (AMD EPYC), summing to 9.9 min.", "BoltzTraP2, band interpolation and Boltzmann transport (36 atoms, 18 bands, 145 irreducible k-points): 7 s on 4 vCPUs (AMD EPYC).", "Together these used 2.6 vCPU-hours."]}}